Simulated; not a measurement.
{"formula": "Sb2Se3", "space_group": "Pnma", "property": "dielectric response", "method": {"name": "r²SCAN perturbation theory for the field, and r²SCAN+rVV10 finite displacements for the vibrations, at 0 K", "program": "dft", "known_error": "In our tests against measurements, in r²SCAN, electronic permittivities of main-group and closed-shell compounds were typically 4% too high (65 crystals), and static ones under 20 were 4% off (85, mostly measured at room temperature)."}, "notes": ["In our tests on crystals that have gaps under 1.5 eV and no Pb or Bi, the electronic permittivity was up to 40% off.", "The indices and the reflectance, at normal incidence, hold well below the gap and above the vibrations, and the polarisability is by Clausius and Mossotti's relation. A single permittivity is a mean over directions, and the single index and the reflectance follow from the mean electronic permittivity. The principal indices are listed lowest first, and the birefringence is their spread.", "Tensors have x along a and y in the plane of a and b, and a Born tensor is that of the atom at its site's listed position, with a row for each direction of the field. An element's sites are numbered in the structure's order.", "The listed frequencies are harmonic, at Γ and transverse, with each degenerate set given once. Stability away from Γ wasn't calculated.", "The values leave out spin–orbit coupling.", "The remaining notes are on the crystal's structure and ground state.", "A crystal with this formula and space group has been made, but this one began from another, predicted structure, and needn't have the same arrangement of atoms."], "caution": "Some of these results are doubtful; see the notes after them.", "values": {"static_permittivity": 16.3, "electronic_permittivity": 10.1, "ionic_permittivity": 6.25, "refractive_index": 3.18, "principal_refractive_indices": [2.875, 3.256, 3.377], "birefringence": 0.502, "reflectance_below_the_gap": 0.272, "electronic_polarisability_Å3_per_formula_unit": 26.8, "static_permittivity_tensor": [[19.6, 0, 0], [0, 19.3, 0], [0, 0, 10.2]], "electronic_permittivity_tensor": [[10.6, 0, 0], [0, 11.4, 0], [0, 0, 8.27]], "born_charges_e": [{"site": "Sb1", "mean": 2.91, "tensor": [[2.92, 0, -1.83], [0, 3.75, 0], [-1.01, 0, 2.07]]}, {"site": "Sb2", "mean": 2.75, "tensor": [[2.92, 0, -0.58], [0, 3.57, 0], [-0.01, 0, 1.75]]}, {"site": "Se1", "mean": -2.08, "tensor": [[-1.75, 0, -0.54], [0, -3.39, 0], [-0.17, 0, -1.11]]}, {"site": "Se2", "mean": -1.5, "tensor": [[-2.55, 0, 0.67], [0, -0.52, 0], [0.63, 0, -1.42]]}, {"site": "Se3", "mean": -2.08, "tensor": [[-1.54, 0, -1.6], [0, -3.41, 0], [-0.52, 0, -1.29]]}], "infrared_active_frequencies_cm-1": [30, 36, 39, 41, 50, 62, 66, 74, 93, 96, 112, 115, 152, 165, 187, 191, 204, 221, 222, 223, 229, 232], "permittivity_that_each_adds": [1.7, 0.14, 0.03, 0.02, 0.01, 0.05, 0.23, 0.07, 0.01, 0.07, 0.21, 0.04, 2.41, 0.02, 0.56, 0.17, 0.35, 0.08, 0.0, 0.04, 0.03, 0.01], "other_optical_frequencies_cm-1": [22, 22, 30, 31, 32, 36, 37, 40, 44, 44, 50, 54, 63, 63, 66, 71, 81, 93, 96, 112, 112, 155, 157, 161, 161, 166, 169, 184, 194, 203, 219, 225, 229, 235, 236], "highest_polar_longitudinal_frequency_cm-1": 233}, "measured": ["Measured: electronic permittivity 15.1 (Sb2S3 type, single crystal, along c, 300 K, infrared reflectivity).", "Measured: electronic permittivity 13.7 (in the basal plane).", "Measured: electronic permittivity 13.7 (along a, 300 K, infrared reflectance).", "Measured: highest zone-centre phonon 213 cm⁻¹ (at 300 K, by Raman spectroscopy, on a single crystal).", "Measured: highest zone-centre phonon 213.3 cm⁻¹ (orthorhombic Pbnm, single crystal, Raman spectroscopy).", "Measured: refractive index 5.132 (at 633 nm, crystalline state, ellipsometry).", "Measured: refractive index 4.05 (at 1550 nm, crystalline state, ellipsometry).", "Measured: refractive index 4.939 (at 800 nm, crystalline state, ellipsometry).", "Measured: static permittivity 110 (298 K, approximate, 10-16.5 GHz).", "Measured: static permittivity 110 (at 10 GHz, approximate)."], "structure": {"cell": {"a": 12.352, "b": 3.83, "c": 12.606}, "sites": [["Sb", "4c", 0.0253, 0.25, 0.2429], ["Sb", "4c", 0.2585, 0.25, 0.0665], ["Se", "4c", 0.3853, 0.25, 0.5311], ["Se", "4c", 0.2333, 0.25, 0.2709], ["Se", "4c", 0.5165, 0.25, 0.8826]], "relaxed_in": "r²SCAN+rVV10", "starting_structure": "a calculated one from the Alexandria database"}, "ground_state": {"method": "r²SCAN+rVV10", "program": "dft", "energy_above_hull_meV_per_atom": 68, "magnetic_order": "none"}, "notes_on_the_results": {"notes": ["The least direct gap is only 0.52 eV in r²SCAN+rVV10, whose gaps are usually too narrow, so the electronic permittivity and the figures that grow with it may be too large. In our tests r²SCAN's ε∞ was 7% above measurement in GaAs, but 29% in Cu₂O, whose band edge has d states.", "Of the 6.25 that the ions add to the mean permittivity, 2.41 comes from the vibration at 152 cm⁻¹ (kinetic energy 60% Se and 40% Sb), 1.70 from that at 30 cm⁻¹ (51% Se and 49% Sb) and 0.56 from that at 187 cm⁻¹ (62% Se and 38% Sb). The polar vibrations' mean frequency, weighted by what each adds and taken over inverse squares, is 52 cm⁻¹.", "The lowest optical vibration's kinetic energy is 52% Sb and 48% Se, and the highest one's 55% Se and 45% Sb.", "The structure's symmetry forbids piezoelectricity.", "The remaining notes are on the crystal's structure and ground state.", "The crystal's relaxation moved far from the starting structure.", "The crystal lies 68 meV per atom above another structure of this formula, a measured one (COD 1537807) in space group Pnma too but with its atoms arranged differently.", "In r²SCAN+rVV10, a gap as narrow as this crystal's is often half the real one, or less."]}, "run_times": {"this_property": ["r²SCAN+rVV10 finite-difference Γ-point phonons with their ground state (20 atoms, 90 k-points): 12 min on 16 vCPUs (Intel Xeon).", "r²SCAN DFPT permittivity and Born charges with their ground state (20 atoms, 90 k-points, further k-points of its own for the field's response): 5.8 min on 16 vCPUs (Intel Xeon).", "Together these used 4.9 vCPU-hours."]}}